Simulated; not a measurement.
{"formula": "ScOCl", "space_group": "Pmmn", "property": "point defect", "of": {"defect": "Ni on Sc's site"}, "method": {"name": "r²SCAN+rVV10 supercell at one k-point, searched from several starting structures in PBEsol, relaxed in VASP, given its energies by single points in our DFT code, corrected for its size, and set against HSE06's band edges", "program": "VASP 6.6.1 for the supercells' structures, with our DFT code for their energies, our DFT code for the band edges and the permittivity, and pydefect 0.10.1 for the correction", "known_error": "Twenty-nine levels of Ti to Cu, nearly all in tetrahedral semiconductors, were 0.2 eV from measured ones on average, but both in gaps of over 3.5 eV were 0.8 too high; formation energies were 0.5 eV off for Schottky and Frenkel pairs, nearly all in halides, and a like calculation of neutral oxygen vacancies was 0.8 eV off. All those tests but the oxygen vacancies' had VASP's energies for the supercells, and not our DFT code's. The cells weren't relaxed again in our DFT code, which would usually change the energies only slightly. A capture's relaxation and emission peak are more sensitive to that."}, "notes": ["Charges from +3 to −3 were calculated, in a supercell of 48 atoms whose images lie 10.5 Å apart. There, at one mean-value k-point, away from Γ, VASP relaxed 37 defect structures with PBEsol, and then, with r²SCAN+rVV10, the best at each charge that the defect held. A relaxation stops, often at its first step in the second functional, once it is predicted to gain under 4 meV more in the first or 8 meV in the second, and that gain is counted. One that runs out of steps may have up to 50 meV left. The size correction (after Kumagai and Oba) uses a static permittivity of 4.5 to 12.5 by axis.", "The remaining notes are on the crystal's structure and ground state.", "The gap in r²SCAN+rVV10 is typically 20 to 30% too narrow, by our tests."], "caution": "Some of these results are doubtful; see the notes after them.", "values": {"host_band_gap_eV": 6.0, "stable_charges": [1, 0, -1, -2, -3], "further_charges_may_be_stable": true, "transition_levels": [{"charges": "+1/0", "above_valence_band_eV": 1.33, "below_conduction_band_eV": 4.66}, {"charges": "0/-1", "above_valence_band_eV": 1.75, "below_conduction_band_eV": 4.24}, {"charges": "-1/-2", "above_valence_band_eV": 5.17, "below_conduction_band_eV": 0.83}, {"charges": "-2/-3", "above_valence_band_eV": 5.51, "below_conduction_band_eV": 0.49}], "formation_energy_with_fermi_level_at_valence_band_top_eV": {"+1": 0.84, "0": 2.18, "-1": 3.93, "-2": 9.1, "-3": 14.61}, "formation_energy_with_fermi_level_in_mid_gap_eV": 0.93, "growth_for_these_energies": {"favours_the_defect": "most", "chemical_potentials_from_elements_at_0_K_eV": {"Ni": -0.99, "Sc": -6.77}, "in_equilibrium_with": ["Cl₂ gas at 1000 K and 1 bar", "solid Sc₂O₃ from the Materials Project", "solid NiCl₂ from the Materials Project"]}, "unpaired_electrons": {"+1": 0, "0": null, "-1": 2, "-2": 1, "-3": 0}, "capture_of_a_carrier": {"charge_before": 0, "captures": "electron", "zero_phonon_line_eV": 4.24, "relaxation_energy_eV": 0.95, "mean_phonon_energy_meV": 53, "huang_rhys_factor": 17.7, "classical_barrier_to_nonradiative_capture_eV": 2.88, "emission_peak_if_radiative_eV": 3.3, "emission_width_at_300_K_eV": 0.6}}, "structure": {"origin_choice": 2, "cell": {"a": 3.46, "b": 3.941, "c": 8.097}, "sites": [["Sc", "2a", 0.25, 0.25, 0.1162], ["O", "2b", 0.25, 0.75, 0.0384], ["Cl", "2b", 0.25, 0.75, 0.6606]], "relaxed_in": "r²SCAN+rVV10", "starting_structure": "a calculated one from the Materials Cloud three-dimensional crystals database, as copied in the data set Massive Atomic Diversity"}, "ground_state": {"method": "r²SCAN+rVV10", "program": "our DFT code", "energy_above_hull_meV_per_atom": 18, "magnetic_order": "none"}, "notes_on_the_results": {"notes": ["Aligned by the mean electrostatic potential, HSE06's valence-band top lies 0.55 eV below r²SCAN+rVV10's, and its conduction-band bottom 0.63 eV above r²SCAN+rVV10's, whose gap is 4.81 eV with the supercell's settings. Unless it is said below, a deep level stays put while those edges move, so its depth changes by that edge's shift.", "The formation energies and levels are from single points in our DFT code with r²SCAN+rVV10, at the same k-point, on the structures that VASP relaxed: the perfect cell's and the defect's at charges of +3, +1, 0, −1, −2 and −3, and also as the trapped hole distorts it. The elements' energies are our DFT code's too, as the chemical potentials are. The structures, the spins, the orbitals that decide which states count and the relaxation that follows a capture are VASP's. So are r²SCAN's own gap and band edges above, and the energy by which the perfect crystal traps a carrier, which therefore compares only roughly with the energies here. Any other structure's energy is VASP's, plus the two codes' difference at the nearest of those charges.", "At a charge of −1, with two unpaired electrons and 84% of the atoms' spin on one Ni, it has 4 O at 2.07 to 2.22 Å and 2 Cl at 2.38 Å, where Sc had 4 O at 2.07 to 2.14 Å and 2 Cl at 2.50 Å. At a charge of −2, with one unpaired electron and 87% of the atoms' spin on one Ni, it has 2 O at 1.96 to 2.10 Å and 2 Cl at 2.25 to 2.41 Å, where Sc had 4 O at 2.07 to 2.14 Å and 2 Cl at 2.50 Å (of which 2 O are now 2.80 to 3.23 Å away), and lies 0.8 Å off the site. At a charge of 0, with one unpaired electron and 75% of the atoms' spin on one Ni, it has 4 O at 1.97 to 2.09 Å and 2 Cl at 2.23 to 2.26 Å, where Sc had 4 O at 2.07 to 2.14 Å and 2 Cl at 2.50 Å. At a charge of +1, it has 4 O at 1.92 to 1.95 Å and 2 Cl at 2.24 Å, where Sc had 4 O at 2.07 to 2.14 Å and 2 Cl at 2.50 Å. At a charge of −3, it has 1 O at 1.82 Å and 2 Cl at 2.13 to 2.64 Å, where Sc had 4 O at 2.07 to 2.14 Å and 2 Cl at 2.50 Å (of which 3 O are now 2.87 to 3.63 Å away), and lies 1.4 Å off the site.", "At a charge of 0 the defect can capture an electron from the conduction-band bottom, which frees 4.24 eV. The atoms then move, by 2.1 amu^½ Å in mass-weighted distance, and give 0.95 eV to phonons, so the emission peaks at 3.30 eV. Of that relaxation, 0.33 eV is the correction for the cell's size, mostly for the ions' polarisation beyond it. The motion and its forces are only those within the cell. By the forces that set off that motion, the phonons' mean energy is 53 meV, and so the Huang–Rhys factor is 18. That makes the band 0.53 eV wide at half its height in the cold, and 0.60 eV at 300 K. The two states' parabolas cross 2.9 eV up, which is the classical barrier to capture without light. Any error in HSE06's gap passes into these energies. Stiff modes rule the phonons' mean energy, so the Huang–Rhys factor is a lower bound. This isn't the light of a transition within Ni's own d or f shells, which wasn't calculated. The electron is taken from its band's edge, though by this method it first traps itself in this crystal, by 0.48 eV, which would lower the zero-phonon line by as much. In our tests in GaN, this method's emission peaks were 0.15 to 0.9 eV too low.", "Where Ni has a partly filled d or f shell, its levels are less sure, since r²SCAN misplaces such a shell. The spin isn't settled, since with three unpaired electrons the charge of 0 lies only about 0.11 eV higher than with one. At a charge of +3 a state with two unpaired electrons lay lowest in PBEsol, but had some of its charge in a band. So the one that was kept, with no unpaired electrons, may be an excited state, and that charge more stable than it seems.", "Where this defect's charge is +3, an atom has left its site, or a carrier lies some way off, so the defect has no clear centre. The size correction's point charge is then put at whichever of several places, among the defect's parts, makes the correction largest. One point charge describes so extended a defect only roughly, so that energy and its levels are less sure.", "With the Fermi level at the valence-band top, the formation energy is 2.15 eV at a charge of +3. By these runs that charge is never stable, and in a larger cell the defect may not keep it.", "Cl₂ and O₂ are taken as no richer than at 1000 K and 1 bar, and all else is at 0 K. With the Fermi level less than 2.07 eV below the conduction-band bottom its energy is below zero, so it would form until it had pushed the Fermi level back.", "The size correction reaches 1.7 eV, so the energy at a charge of −3 is less sure. The level (−2/−3) lies inside r²SCAN's own conduction band, and would leave the gap if it moved with that edge to HSE06's. By this method, the last electron at a charge of −3 is bound hardly more deeply, if at all, than one that traps itself in the perfect crystal, which gains 0.48 eV with its self-interaction avoided. So it may belong or pass to the host, and that charge may not be stable. Only the nearest neighbours are listed, so longer bonds may be left out. HSE06 often makes so wide a gap too narrow, by a few tenths of an eV or, in the widest, by over 2 eV, so levels may lie further from one edge or both than is given, and one just inside the true gap may be missed. The edges' error also passes into the formation energies of charged states, and of those with a shallow or localised carrier.", "The remaining notes are on the crystal's structure and ground state.", "The crystal lies 18 meV per atom above another structure of this formula, one built by analogy with a form of YOCl, in space group R-3m."]}, "run_times": {"this_property": ["Our DFT code, r²SCAN single point, 2 runs (6 atoms): 5 s (80 k-points) and 8 s (336 k-points) on 4 vCPUs (AMD EPYC).", "Our DFT code, r²SCAN single point with band energies, 2 runs (6 atoms, 80 k-points): 5 s (bands at 4 k-points) and 9 s (bands at 127 k-points) on 4 vCPUs (AMD EPYC).", "Our DFT code, HSE06 single point with band energies (6 atoms, 64 k-points, bands at 3 k-points): 24 s on 16 vCPUs (Intel Xeon).", "Our DFT code, r²SCAN single point with band energies (6 atoms, 216 k-points, bands at 4 k-points): 6 s on 4 vCPUs (Intel Xeon).", "Our DFT code, r²SCAN DFPT Γ-point phonons, permittivity and Born charges with their ground state (6 atoms, 80 k-points, further k-points of its own for the field's response): 29 s on 4 vCPUs (Intel Xeon).", "pydefect, finite-size charge corrections, 51 runs: 1 to 5 s each on 4 vCPUs, summing to 1.9 min.", "Our DFT code, r²SCAN+rVV10 single point, 8 runs (48 atoms, 1 k-point): from 33 s to 74 s (spin-polarised, charged cell) on 4 vCPUs (Intel Xeon), summing to 6.0 min.", "Our DFT code, r²SCAN+rVV10 single point with band energies, 2 runs (6 atoms, 216 k-points): 10 s (bands at 4 k-points) and 13 s (bands at 18 k-points) on 4 vCPUs (Intel Xeon).", "Its runs, timed or not, include those on the perfect crystal, and any on an element, but not those behind its hull of competing phases."]}}